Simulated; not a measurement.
{"formula": "Nb3I7Br", "space_group": "Cm", "property": "band gap", "method": {"name": "HSE06, without phonons or spin–orbit coupling", "program": "dft", "known_error": "We have no test on such magnets, and in our tests on 44 magnetic insulators of 3d metals HSE06 missed the measured gap by 0.7 eV on average."}, "notes": ["Whether the gap is direct is judged in the zone of the magnetic cell, which is twice as large as the crystal's primitive cell and folds its bands.", "Spin–orbit coupling, which is left out, may narrow this gap.", "In our tests on 207 iodides, it took 0.2 eV off the gap in the median, and up to 0.5.", "HSE06 with spin–orbit coupling isn't set up here for magnets.", "An atomic sphere holds only a third to three quarters of a 4d or 5d ion's spin.", "The remaining notes are on the crystal's structure and ground state.", "r²SCAN+rVV10 can choose the wrong magnetic order, or give one to a crystal that really has none."], "structure": {"cell": {"a": 13.133, "b": 7.582, "c": 9.521, "beta": 132.93}, "sites": [["Nb", "2a", 0, 0, 0], ["Nb", "4b", 0.1951, 0.1947, 0.0014], ["I", "2a", 0.4313, 0, 0.275], ["I", "2a", 0.5173, 0, 0.781], ["I", "2a", 0.9, 0, 0.21], ["I", "4b", 0.1807, 0.2499, 0.2735], ["I", "4b", 0.2698, 0.2455, 0.7761], ["Br", "2a", -0.0072, 0, 0.7212]], "relaxed_in": "r²SCAN+rVV10", "starting_structure": "a calculated one from the Alexandria database"}, "values": {"band_gap_eV": 0.91, "gap_type": "indirect", "least_direct_gap_eV": 1.0, "band_gap_with_spin_orbit_eV": null, "sizes_of_the_largest_moments_within_atomic_spheres_μB": {"Nb": 0.34}}, "ground_state": {"method": "r²SCAN+rVV10", "program": "dft", "energy_above_hull_meV_per_atom": 17, "band_gap_eV": 0.45, "band_gap_with_spin_orbit_eV": 0.41, "magnetic_order": "antiferromagnetic"}, "run_times": {"this_property": ["HSE06 single point with band energies (22 atoms, 16 k-points, bands at 6 k-points, spin-polarised): 14 min on 32 vCPUs (Intel Xeon).", "PBEsol+U single point (22 atoms, 4 k-points, spin-polarised): 46 s on 4 vCPUs (Intel Xeon).", "PBEsol+U search for the lowest filling of the orbitals (22 atoms, 4 k-points, spin-polarised, light settings): 21 min on 4 vCPUs (Intel Xeon).", "PBEsol+U single point (22 atoms, 4 k-points, spin-polarised): 28 s on 4 vCPUs (Intel Xeon).", "HSE06 single point (22 atoms, 16 k-points, spin-polarised): 40 s on 32 vCPUs (AMD EPYC).", "Together these used 9.3 vCPU-hours."]}}